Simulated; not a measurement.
{"formula": "AgCuGa2O4", "space_group": "P-6m2", "property": "point defect", "of": {"defect": "O vacancy", "site": ["O", "2g", 0, 0, 0.1763]}, "method": {"name": "r²SCAN supercell at one k-point, searched from several starting structures in PBEsol, corrected for its size, and set against HSE06's band edges", "program": "VASP 6.6.1, with our DFT code for the band edges and the permittivity, and pydefect 0.10.1 for the correction", "known_error": "Seven anion vacancies' levels were 0.6 eV from measured ones on average; formation energies were 0.5 eV off for Schottky and Frenkel pairs, nearly all in halides, and a like calculation of neutral oxygen vacancies was 0.8 eV off."}, "notes": ["O₂ is taken as no richer than at 1000 K and 1 bar, and all else is at 0 K.", "The remaining notes are on the crystal's structure and ground state.", "r²SCAN binds monovalent Cu in oxides too weakly against divalent Cu and the metal, by about 0.1 eV for each Cu atom in our test against measurement. So it makes Cu₂O unstable against CuO and Cu, though the real one is stable.", "r²SCAN puts Cu's and Ag's filled d levels too high, so such a compound's gap is typically 0.8 to 1.5 eV too narrow, and can close."], "caution": "Some of these results are doubtful; see the notes after them.", "structure": {"cell": {"a": 2.976, "c": 11.924}, "sites": [["Ag", "1a", 0, 0, 0], ["Cu", "1d", "1/3", "2/3", 0.5], ["Ga", "2i", "2/3", "1/3", 0.2605], ["O", "2g", 0, 0, 0.1763], ["O", "2h", "1/3", "2/3", 0.3449]], "relaxed_in": "r²SCAN", "starting_structure": "a calculated one from the Open Quantum Materials Database"}, "values": {"host_band_gap_eV": 1.64, "stable_charges": [0], "further_charges_may_be_stable": true, "transition_levels": [], "formation_energy_with_fermi_level_at_valence_band_top_eV": {"0": 2.79}, "formation_energy_with_fermi_level_in_mid_gap_eV": 2.79, "growth_for_these_energies": {"favours_the_defect": "most", "chemical_potentials_from_elements_at_0_K_eV": {"O": -1.44}, "in_equilibrium_with": ["the phases into which the crystal would decompose, in its place", "solid CuO from the Materials Project", "solid Ga₂O₃ from the Materials Project", "solid CuGaO₂ from the Materials Project"]}, "opposite_growth": {"chemical_potentials_from_elements_at_0_K_eV": {"O": -1.1}, "in_equilibrium_with": ["the phases into which the crystal would decompose, in its place", "O₂ gas at 1000 K and 1 bar"], "adds_to_formation_energy_eV": 0.34}}, "ground_state": {"method": "r²SCAN", "program": "our DFT code", "energy_above_hull_meV_per_atom": 31, "magnetic_order": "none"}, "notes_on_the_results": {"notes": ["Charges from +2 to 0 were calculated, in a supercell of 96 atoms whose images lie 10.3 Å apart. There, at one mean-value k-point, away from Γ, VASP relaxed eight defect structures with PBEsol, and then, with r²SCAN, the best at each charge that the defect held. A relaxation stops, often at its first step in the second functional, once it is predicted to gain under 4 meV more in the first or 8 meV in the second, and that gain is counted. One that runs out of steps may have up to 50 meV left. The size correction (after Kumagai and Oba) uses a static permittivity of 7.6 to 11.6 by axis. Of two sites it is on the one that is lowest at a charge of +2, by 0.32 eV in PBEsol. Its other charges were started only there, and on another site its levels may differ.", "Aligned by the mean electrostatic potential, HSE06's valence-band top lies 0.78 eV below r²SCAN's, and its conduction-band bottom 0.23 eV above r²SCAN's, whose gap is 0.64 eV with the supercell's settings. Unless it is said below, a deep level stays put while those edges move, so its depth changes by that edge's shift.", "It isn't clear whether one of its orbitals shifts with a band edge from r²SCAN to HSE06, which leaves its donor level (between 1.18 and 1.64 eV below the conduction-band bottom) unsettled.", "At a charge of +1, with one unpaired electron, its 3 nearest Ga (at first 1.99 Å away) move about 0.1 Å outwards, and its nearest Ag (at first 2.10 Å away) moves about 0.25 Å inwards. At a charge of 0, its 3 nearest Ga (at first 1.99 Å away) move by under 0.05 Å on average, and its nearest Ag (at first 2.10 Å away) moves about 0.65 Å inwards.", "These energies put the crystal 31 meV per atom above its competing phases of other formulas, so it is taken as level with them, which narrows the chemical potentials' range or fixes them.", "At a charge of +1 the defect can capture an electron from the conduction-band bottom, which frees 1.18 eV. Its luminescence isn't settled, since its level (+1/0) turns on whether one of its orbitals moves with a band edge, which is in doubt, so these numbers are only for information. The atoms then move, by 4.4 amu^½ Å in mass-weighted distance, and give 0.41 eV to phonons, so the emission peaks at 0.78 eV. Of that relaxation, 0.14 eV is the correction for the cell's size, mostly for the ions' polarisation beyond it. The motion and its forces are only those within the cell. By the forces that set off that motion, the phonons' mean energy is 38 meV, and so the Huang–Rhys factor is 11. That makes the band 0.29 eV wide at half its height in the cold, and 0.37 eV at 300 K. The two states' parabolas cross 0.37 eV up, which is the classical barrier to capture without light. Any error in HSE06's gap passes into these energies.", "No run was made at a negative charge, since the search stops where PBEsol shows no level of the defect's own for more electrons, so such a state isn't ruled out.", "The energy at a charge of +1 turns on whether one of its orbitals shifts with a band edge from r²SCAN to HSE06, so neither that nor its levels are settled. Whether a charge more positive than 0 is stable isn't known, since that turns on an energy that this method can't give.", "These numbers aren't settled, and are only for information. With the Fermi level at the valence-band top, the formation energy came out at 3.75 eV at a charge of +2 and 2.33 eV at +1. Counted from the valence-band top, the runs put the level (+1/0) at 0.46 eV."]}, "run_times": {"this_property": ["Our DFT code, r²SCAN single point (8 atoms, 128 k-points): 8 s on 4 vCPUs (AMD EPYC).", "Our DFT code, HSE06 single point with band energies (8 atoms, 243 k-points, bands at 4 k-points): 70 s on 16 vCPUs (AMD EPYC).", "Our DFT code, r²SCAN single point with band energies (8 atoms, 300 k-points, bands at 4 k-points): 6 s on 4 vCPUs (AMD EPYC).", "Our DFT code, r²SCAN DFPT Γ-point phonons, permittivity and Born charges with their ground state (8 atoms, 363 k-points, further k-points of its own for the field's response): 34 s on 16 vCPUs (AMD EPYC).", "pydefect, finite-size charge corrections, 8 runs: 2 to 3 s each on 4 vCPUs, summing to 18 s.", "Its runs, timed or not, include those on the perfect crystal, and any on an element, but not those behind its hull of competing phases."]}}